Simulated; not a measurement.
{"formula": "TiV2PdN", "space_group": "P4/mmm", "property": "Bader charges", "method": {"name": "r²SCAN, with Bader's analysis of the density", "program": "our DFT code", "known_error": "In our tests on over 100 crystals, our DFT code's and VASP's mean charges of an element differed by 0.01 e in the median, and by about 0.3 e at most, in perchlorates, where our DFT code's match a calculation with all the electrons."}, "notes": ["Sites are numbered by element in the order of the structure's list, and are given only where an element's atoms differ by 0.05 e or more.", "A range is over the atoms of one site, which the magnetic order or its distortion makes unlike.", "A Bader charge is not an oxidation state: in a salt it's usually smaller, and in an alloy it also counts how the atoms share the space.", "Our own script averages the atoms' charges, and gives any maximum of the density on a bond between two like atoms of a non-metal or metalloid to those atoms.", "Electrons between the atoms, as in an electride, count as an atom's unless the density has a maximum there.", "The remaining notes are on the crystal's structure and ground state.", "r²SCAN can give a metal moments that are too large, or that the real one lacks, and can choose the wrong order."], "caution": "The crystal's structure or ground state is in some doubt; see the notes after the results.", "structure": {"cell": {"a": 3.936, "c": 4.138}, "sites": [["Ti", "1a", 0, 0, 0], ["V", "2e", 0, 0.5, 0.5], ["Pd", "1c", 0.5, 0.5, 0], ["N", "1b", 0, 0, 0.5]], "relaxed_in": "r²SCAN", "starting_structure": "a calculated one from the Alexandria database"}, "values": {"mean_charges_e": {"Ti": 1.51, "V": 1.08, "Pd": -1.73, "N": -1.93}, "charges_of_unlike_sites_e": {"Pd": {"from": -1.76, "to": -1.7}}, "mean_basin_volumes_Å3": {"Ti": 9.6, "V": 10.7, "Pd": 22.8, "N": 10.2}}, "ground_state": {"method": "r²SCAN", "program": "our DFT code", "energy_above_hull_meV_per_atom": 37, "magnetic_order": "antiferromagnetic"}, "notes_on_the_results": {"notes": ["The remaining notes are on the crystal's structure and ground state.", "In its magnetic order, a distortion shifts atoms by up to 0.02 Å, which is averaged out in the structure that is given."]}, "run_times": {"this_property": ["Our DFT code, r²SCAN single point with Bader charges (20 atoms, 350 k-points, spin-polarised): 34 s on 16 vCPUs (AMD EPYC)."]}}